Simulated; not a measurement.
{"formula": "Hf5Fe4Co", "space_group": "P4/mmm", "property": "altermagnetism and spin splitting", "method": {"name": "r²SCAN", "program": "dft", "known_error": "Its classing of a given order agreed with a second analysis for all 137 antiferromagnets in our tests, so it is as sure as the calculated order and structure."}, "notes": ["The values leave out spin–orbit coupling.", "The remaining notes are on the crystal's structure and ground state.", "r²SCAN puts the magnetic metals Cr, Fe and Co too low in energy beside many of their compounds, so one that has been made can seem unstable, most of all where that element is among its competing phases.", "r²SCAN can give a metal moments that are too large, or that the real one lacks, and can choose the wrong order."], "caution": "The crystal's structure or ground state is in some doubt; see the notes after the results.", "structure": {"cell": {"a": 3.133, "c": 15.803}, "sites": [["Hf", "1a", 0, 0, 0], ["Hf", "2g", 0, 0, 0.1985], ["Hf", "2g", 0, 0, 0.3975], ["Fe", "2h", 0.5, 0.5, 0.0997], ["Fe", "2h", 0.5, 0.5, 0.2995], ["Co", "1d", 0.5, 0.5, 0.5]], "relaxed_in": "r²SCAN", "starting_structure": "a calculated one from the Alexandria database"}, "values": {"is_altermagnet": false, "largest_spin_moment_within_a_sphere_μB": 1.34}, "ground_state": {"method": "r²SCAN", "program": "dft", "energy_above_hull_meV_per_atom": 51, "magnetic_order": "antiferromagnetic"}, "notes_on_the_results": {"notes": ["In the calculated order, spins are opposed in half of the Co–Co pairs at 3.13 Å and in half of the Fe1–Fe1 pairs at 3.13 Å. An element's sites are numbered as they come in the structure. The real crystal's pattern can be another.", "It isn't an altermagnet, since a translation takes one spin's atoms to the other's, which makes the two spins' bands the same at every k-point. None of the orders that were searched is one.", "The remaining notes are on the crystal's structure and ground state.", "In its magnetic order, a distortion strains the crystal by up to 0.7%, which is averaged out in the structure that is given."]}}